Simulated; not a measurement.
{"formula": "LiTlZn2O4", "space_group": "I-42m", "property": "elastic stiffness", "method": {"name": "r²SCAN, from the stresses under strains of about 1% with the atoms relaxed, at 0 K", "program": "dft", "known_error": "In our tests of r²SCAN on semiconductors and insulators without moments, the bulk modulus was typically 6% from the measured one (167 crystals), and the shear modulus 4%, mostly too high (57)."}, "notes": ["The constants are the independent ones, in Voigt's notation, with x along a and y in the plane of a and b.", "The first three moduli are a polycrystal's, as Hill's means of Reuss's and Voigt's bounds, and they give the sound speeds and the Debye temperature. The hydrostatic bulk modulus is a single crystal's, in the limit of zero pressure. The minimum conductivity is Cahill's estimate of what vibrations alone would carry in the same solid fully disordered, at high temperature, and isn't the crystal's.", "An elastically stable crystal can still have unstable vibrations.", "The values leave out spin–orbit coupling.", "The remaining notes are on the crystal's structure and ground state.", "The gap of an oxide of Zn, Cd, In or tetravalent Sn in r²SCAN is often half the real one."], "caution": "Some of these results are doubtful; see the notes after them.", "values": {"bulk_modulus_GPa": 101, "shear_modulus_GPa": 28.5, "young_modulus_GPa": 78.1, "poisson_ratio": 0.37, "elastically_stable": true, "elastic_constants_GPa": {"C11": 114, "C12": 94.4, "C13": 90.4, "C33": 131, "C44": 46.6, "C66": 52.0}, "density_g_per_cm3": 6.66, "hydrostatic_bulk_modulus_GPa": 101, "bulk_modulus_bounds_GPa": [101, 101], "shear_modulus_bounds_GPa": [22.5, 34.6], "universal_anisotropy_index": 2.7, "bulk_over_shear_modulus": 3.53, "young_moduli_along_x_y_z_GPa": [31.2, 31.2, 52.1], "linear_compressibilities_along_x_y_z_per_TPa": [3.72, 3.72, 2.51], "longitudinal_sound_speed_km_per_s": 4.56, "transverse_sound_speed_km_per_s": 2.07, "mean_sound_speed_km_per_s": 2.33, "debye_temperature_K": 298, "minimum_lattice_thermal_conductivity_W_per_m_K": 0.89}, "structure": {"cell": {"a": 4.603, "c": 9.551}, "sites": [["Li", "2a", 0, 0, 0], ["Tl", "2b", 0, 0, 0.5], ["Zn", "4d", 0, 0.5, 0.25], ["O", "8i", 0.2322, 0.2322, 0.1332]], "relaxed_in": "r²SCAN", "starting_structure": "a calculated one from the Alexandria database"}, "ground_state": {"method": "r²SCAN", "program": "dft", "energy_above_hull_meV_per_atom": 27, "magnetic_order": "none"}, "notes_on_the_results": {"notes": ["The crystal is so anisotropic that its polycrystal's shear modulus, and what follows from that, is only a rough guide."]}, "run_times": {"this_property": ["r²SCAN relaxation in a fixed cell for the elastic constants, 5 runs (8 atoms, 600 k-points): from 4 s (1 step) to 14 s (5 steps) on 16 vCPUs (AMD EPYC), summing to 47 s."]}}